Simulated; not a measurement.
{"formula": "BaPdZnIn2", "space_group": "P4/nmm", "property": "relaxed structure and formation energy", "method": {"name": "r²SCAN", "program": "dft", "known_error": "On alloys and other crystals with few anions or none in our tests, it missed measured formation enthalpies by 0.05 eV per atom and volumes by 1.5% on average. Its competing phases and elements may have used any of our builds. Put on one zero, their energies agreed within 0.13 meV per atom in nine of ten, but about one magnetic run in fifty ended in another state."}, "notes": ["A learned potential took the relaxation's first steps, and DFT finished it. No distortion of lower symmetry was looked for, except any that an order of spins or orbitals brings, so the crystal may be unstable against one.", "The hull is built from a list of measured and predicted phases of these elements, in the same method. Most of those were relaxed by a learned potential and then loosely by DFT, which in a few left the potential's cell as it was.", "In our tests the cohesive energies of 22 transition metals missed by 0.4 eV per atom on average, and a compound carries its elements' errors in proportion.", "The states at the Fermi level are averaged over about 0.1 eV.", "A label such as In1 counts that element's sites, in the structure's order.", "Our list of phases has no other structure of this formula, so none was compared."], "structure": {"origin_choice": 2, "cell": {"a": 4.755, "c": 11.149}, "sites": [["Ba", "2c", 0.25, 0.25, 0.2458], ["Pd", "2c", 0.25, 0.25, 0.6228], ["Zn", "2a", 0.75, 0.25, 0], ["In", "2b", 0.75, 0.25, 0.5], ["In", "2c", 0.25, 0.25, 0.8678]], "relaxed_in": "r²SCAN", "before_relaxation": {"source": "a calculated one from the Open Quantum Materials Database", "space_group": "P4/nmm", "origin_choice": 2, "cell": {"a": 4.806, "c": 11.266}, "sites": [["Ba", "2c", 0.25, 0.25, 0.2457], ["Pd", "2c", 0.25, 0.25, 0.6234], ["Zn", "2a", 0.75, 0.25, 0], ["In", "2b", 0.75, 0.25, 0.5], ["In", "2c", 0.25, 0.25, 0.8677]]}}, "values": {"formation_energy_eV_per_atom": -0.529, "energy_above_hull_meV_per_atom": 102, "cohesive_energy_eV_per_atom": 3.01, "band_gap_eV": 0.0, "states_at_fermi_level_per_eV_per_atom": 0.64, "unenhanced_sommerfeld_coefficient_mJ_per_K2_per_mol_of_atoms": 1.51, "density_g_per_cm3": 7.1, "volume_Å3_per_atom": 25.21, "magnetic_order": "none", "dimensions_of_bonding": 3, "is_polar": false, "nearest_neighbours_Å": {"Pd–In": 2.73, "Zn–In": 2.8, "Ba–In": 3.59}, "neighbours": {"Ba": "8 In (4 at 3.59 and 4 at 3.70 Å), 4 Zn at 3.63 Å and 4 Pd at 3.67 Å", "Pd": "5 In (1 at 2.73 and 4 at 2.74 Å) and 4 Ba at 3.67 Å", "Zn": "4 In at 2.80 Å, 4 Zn at 3.36 Å and 4 Ba at 3.63 Å", "In1": "4 Pd at 2.74 Å, 4 In at 3.36 Å and 4 Ba at 3.70 Å [distorted cuboctahedron]", "In2": "1 Pd at 2.73 Å, 4 Zn at 2.80 Å and 4 Ba at 3.59 Å"}, "lowest_mixture_of_other_formulas": [{"formula": "BaIn2", "space_group": "Imma", "share_of_atoms": 0.6, "formation_energy_eV_per_atom": -0.655, "structure_is_from": "the Materials Project"}, {"formula": "PdZn", "space_group": "P4/mmm", "share_of_atoms": 0.4, "formation_energy_eV_per_atom": -0.596, "structure_is_from": "the Materials Project"}], "energy_above_that_mixture_meV_per_atom": 102}, "notes_on_the_results": {"notes": ["The formation energy is relative to bcc Ba, fcc Pd (ferromagnetic in r²SCAN, unlike the real metal; the moments lower that metal by about 10 meV per Pd atom), hcp Zn and tetragonal In.", "No lower state came from starting with parallel spins."]}, "run_times": {"relaxation_and_ground_state": ["The learned potential PET-MAD, first guess at the structure, which DFT may not use (10 atoms): 11 s on 4 vCPUs (AMD EPYC).", "r²SCAN single point, 5 runs (10 atoms): from 11 s (128 k-points, light settings) to 20 s (384 k-points) on 4 vCPUs (AMD EPYC), summing to 78 s.", "r²SCAN relaxation (10 atoms, 144 k-points, 6 steps): 27 s on 4 vCPUs (AMD EPYC).", "r²SCAN single point with band energies (10 atoms, 192 k-points, bands at 101 k-points): 14 s on 16 vCPUs (AMD EPYC).", "Together these used 11 vCPU-minutes."]}}